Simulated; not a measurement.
{"formula": "SrGeRuO5", "space_group": "C2/c", "property": "lattice thermal conductivity", "of": {"temperature_K": 600}, "method": {"name": "the phonons' Boltzmann equation with three-phonon, four-phonon and isotope scattering but none by spins, and wave-like tunnelling between branches, on forces from r²SCAN", "program": "The DFT code, phono3py 4.13 and FourPhonon 1.3, with our own scripts for the force constants", "known_error": "In our test of r²SCAN near 300 K on 7 crystals with such strongly damped phonons, it was typically a factor of 1.4 from the measured value, and mostly too low. None of those was a metal or a magnet, or held hydrogen."}, "notes": ["The crystal is taken as perfectly ordered, and any mixing of its elements on one kind of site, as in a solid solution, would usually lower the conductivity, and greatly if their masses differ widely.", "The conductivity is a mean over directions, for the perfect lattice as it is at 0 K, whether or not that survives to this temperature.", "The force constants were fitted to the forces in 46 randomly displaced supercells, with Born charges found by perturbation theory with PBEsol+U, on the crystal as relaxed in that, with a U of 3.5 eV on Ru.", "The forces are those of the antiferromagnetic state that was calculated, at 0 K. Heat that the spins carry is left out, and so is their scattering of phonons. That scattering would lower the lattice's part, above all where the spins are disordered. In our test at 300 K, MnF₂, MnO and MnTe, and NiO and Fe₂O₃ with a U, came out at 0.7 to 1.4 times their measured conductivities, but Cr₂O₃ at 3.4 times.", "The strongest bonds set the cubic forces' share, which says little of a loosely held atom.", "The carriers' medians are weighted by the heat that each mode carries, and that of the free path needn't be the product of the other two. These medians follow whichever modes still carry the heat, so more scattering can raise them.", "Branches are counted from the lowest at each wavevector.", "The phonons' mesh has 490 wavevectors, and a listed mode's share of the heat is that of all its equivalent wavevectors together. The modes nearest Γ also stand for the longer waves that the mesh misses, so their shares, and those of the lowest frequencies, depend on the mesh.", "Tunnelling between branches is in the conductivity, and is left out of the shares of the heat and of the medians.", "The heat capacity and the diffusivity too are the vibrations' alone.", "Wavevectors q are in the reciprocal axes of the conventional cell.", "The remaining notes are on the crystal's structure and ground state.", "r²SCAN can choose the wrong magnetic order, or give one to a crystal that really has none."], "caution": "Some of these results are doubtful; see the notes after them.", "values": {"conductivity_W_per_m_K": 2.8, "conductivity_by_axis_W_per_m_K": {"a": 3.1, "b": 2.5, "c": 2.6}, "principal_conductivities_W_per_m_K": [2.5, 2.5, 3.6], "isotopically_pure_conductivity_W_per_m_K": 2.9, "conductivity_in_100_nm_grains_W_per_m_K": 2.4, "conductivity_by_axis_within_one_100_nm_grain_W_per_m_K": {"a": 2.5, "b": 2.1, "c": 2.3}, "frequency_below_which_heat_is_carried_in_100_nm_grains_cm-1": {"50%": 82, "90%": 302}, "percent_of_heat_by_the_lowest_three_branches_in_100_nm_grains": 53, "lattice_thermal_diffusivity_mm2_per_s": 0.96, "isochoric_heat_capacity_MJ_per_m3_K": 2.97, "heat_carriers": {"median_free_path_nm": 9.5, "median_speed_km_per_s": 2.9, "median_lifetime_ps": 2.7, "percent_of_heat_capacity_that_carries_half_the_heat": 0.88}, "frequency_below_which_heat_is_carried_cm-1": {"50%": 64, "90%": 251}, "percent_of_heat_by_frequency_cm-1": {"0 to 50": 40, "50 to 100": 27, "100 to 150": 12, "150 to 200": 7, "200 to 250": 3, "250 to 300": 2, "300 to 350": 2, "350 to 400": 1, "over 400": 4}, "percent_of_heat_by_branch": {"1": 14, "2": 33, "3": 15, "4": 6, "5": 4, "6": 2, "7 to 48": 26}, "modes_that_carry_the_most_heat": [{"branch": 2, "at": "q = (0, 0, 1/7)", "equivalent_wavevectors": 2, "frequency_cm-1": 26, "speed_km_per_s": 5.0, "lifetime_ps": 40, "percent_of_heat": 6.5}, {"branch": 2, "at": "q = (0, 1/5, 0)", "equivalent_wavevectors": 2, "frequency_cm-1": 22, "speed_km_per_s": 3.0, "lifetime_ps": 63, "percent_of_heat": 3.8}, {"branch": 2, "at": "q = (1/7, 0, 0)", "equivalent_wavevectors": 2, "frequency_cm-1": 22, "speed_km_per_s": 3.0, "lifetime_ps": 52, "percent_of_heat": 3.1}, {"branch": 3, "at": "q = (0, 0, 1/7)", "equivalent_wavevectors": 2, "frequency_cm-1": 47, "speed_km_per_s": 5.9, "lifetime_ps": 9.0, "percent_of_heat": 2.0}, {"branch": 2, "at": "q = (1/7, 0, −1/7)", "equivalent_wavevectors": 2, "frequency_cm-1": 34, "speed_km_per_s": 5.5, "lifetime_ps": 9.6, "percent_of_heat": 1.9}, {"branch": 2, "at": "q = (1/7, 1/5, 0)", "equivalent_wavevectors": 4, "frequency_cm-1": 41, "speed_km_per_s": 3.8, "lifetime_ps": 11, "percent_of_heat": 1.8}, {"branch": 1, "at": "q = (1/7, 0, 0)", "equivalent_wavevectors": 2, "frequency_cm-1": 20, "speed_km_per_s": 2.6, "lifetime_ps": 41, "percent_of_heat": 1.8}, {"branch": 3, "at": "q = (1/7, 0, 0)", "equivalent_wavevectors": 2, "frequency_cm-1": 50, "speed_km_per_s": 6.4, "lifetime_ps": 6.2, "percent_of_heat": 1.7}], "heat_capacity_weighted_anharmonic_linewidth_percent_of_frequency": 4.1, "cubic_forces_at_classical_thermal_displacements_percent_of_harmonic": 22, "four_phonon_percent_of_heat_carrying_phonons_scattering": 13, "tunnelling_percent_of_conductivity": 20}, "structure": {"cell": {"a": 6.83, "b": 9.164, "c": 7.175, "beta": 113.78}, "sites": [["Sr", "4e", 0, 0.3362, 0.25], ["Ge", "4e", 0, 0.6902, 0.25], ["Ru", "4a", 0, 0, 0], ["O", "4e", 0, 0.0543, 0.25], ["O", "8f", 0.1064, 0.2061, 0.6067], ["O", "8f", 0.1878, 0.4298, 0.9231]], "relaxed_in": "r²SCAN", "starting_structure": "a calculated one from the Alexandria database"}, "ground_state": {"method": "r²SCAN", "program": "dft", "energy_above_hull_meV_per_atom": 18, "magnetic_order": "antiferromagnetic"}, "notes_on_the_results": {"notes": ["The direction of the lowest principal value lies along b.", "The conductivity would be 16% higher without four-phonon scattering, and 3% lower in the relaxation-time approximation.", "Our own correction for the longest sound waves, which phono3py's mesh samples poorly, gives 12% of the conductivity.", "The grains' walls are taken to scatter every phonon. The conductivity in grains includes 0.56 W/(m K) of tunnelling, which was calculated again with the walls' scattering added to the modes' widths. The values by axis within one grain include tunnelling.", "Tunnelling isn't calculated again for the mean values without four-phonon scattering and with one isotope of each element, but is held at 0.56 W/(m K).", "By the fitted force constants, the lowest optical mode at Γ is 59 cm⁻¹, with 83% of its kinetic energy on Sr and 12% on O; and the lowest mode of the waves that double the cell, at q = (1/2, 1/2, 0), is 49 cm⁻¹, moving the atoms mostly along c, with 62% of its kinetic energy on Sr, 15% on Ru, 12% on O and 11% on Ge. A mode can be low because its atoms are heavy, so these shares needn't show which atom is held most loosely.", "At 600 K its phonons are strongly damped. Heat then also shifts their frequencies, which is left out, and can change the value by a third or more.", "A separate calculation of its harmonic spectrum, by frozen waves, found no imaginary mode at its own wavevectors.", "The remaining notes are on the crystal's structure and ground state.", "Without a U, the gap in r²SCAN of a compound with moments on an open d shell can be several times too narrow.", "The ground state leaves out spin–orbit coupling, which is strong on Ru, and can change or remove the moments, and with them the order and any gap."]}, "run_times": {"this_property": ["Drawing of randomly displaced supercells: 3 s on 4 vCPUs (AMD EPYC).", "r²SCAN single point, 50 runs (spin-polarised): from 2.0 min (96 atoms, 18 k-points) to 16 min (160 atoms, 40 k-points) on 16 vCPUs (AMD EPYC), summing to 4.2 h.", "PBEsol+U single point, 2 runs (32 atoms, 24 k-points, spin-polarised): 22 to 23 s each on 4 vCPUs (AMD EPYC).", "PBEsol+U single point (32 atoms, 96 k-points, spin-polarised): 21 s on 16 vCPUs (AMD EPYC).", "PBEsol+U search for the lowest filling of the orbitals (32 atoms, 8 k-points, spin-polarised, light settings): 3.0 min on 4 vCPUs (AMD EPYC).", "PBEsol+U relaxation (32 atoms, 24 k-points, spin-polarised, 6 steps): 19 s on 16 vCPUs (AMD EPYC).", "PBEsol+U single point with band energies, 2 runs (32 atoms, 96 k-points, spin-polarised): 23 s (bands at 15 k-points) and 37 s (bands at 70 k-points) on 16 vCPUs (AMD EPYC).", "PBEsol+U DFPT permittivity and Born charges with their ground state (32 atoms, 60 k-points, further k-points of its own for the field's response, spin-polarised): 2.6 min on 16 vCPUs (AMD EPYC).", "phono3py and FourPhonon, phonon Boltzmann transport with three-phonon scattering and randomly sampled four-phonon processes, after a fit of force constants to given forces (16 atoms, 490 three-phonon q-points): 7.1 min on 16 vCPUs (Intel Xeon).", "Together these used 70 vCPU-hours."]}}